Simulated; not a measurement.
{"material": "amorphous Ge₂₉Sb₂₇S₂₈Se₁₆", "family": "selector and phase-change alloys", "design": {"base": "Ge", "second": "Se", "second_percent": 16, "third": "Sb", "third_percent": 27, "fourth": "S", "fourth_percent": 28}, "nominal_atomic_percent": {"Ge": 29.0, "S": 28.0, "Sb": 27.0, "Se": 16.0}, "method": "One cell of this glass, which learned potentials quenched from the melt and DFT then relaxed. One cell's values scatter about the glass's. The melts were cooled under a load, which was chosen to bring six trial glasses near their measured densities. So fast a quench leaves more disorder than a real glass has, and the composition may really crystallise or unmix. VASP then calculated the cells in r²SCAN+rVV10 at one k-point, without spin. A cell counts as relaxed if no force is over 0.15 eV/Å. A learned potential proposes how the ions follow a strain or a field, and directions in which it slides are pinned. That can leave one cell's modulus a fifth too high. The moduli are Voigt's averages, an upper bound. Neighbours are counted within 0.4 Å of the sum of their covalent radii but not across four-membered rings, and their means are over the atoms. The mean bond length averages each kind of bond's median. The formation energy is from the elements' crystals and molecules, whose runs had their own cutoff and k-meshes, with no correction. The electrons' responses are plain r²SCAN's. The spectrum is of independent electrons on a finer mesh, with the empty bands raised by HSE06's shift. Tauc's line is fitted where α is 100,000 to 400,000 per cm. The index is at 1550 nm, from that spectrum alone. The index leaves out the defects' absorption, below the Tauc gap or under 0.25 eV in r²SCAN. A nearly gapless cell's index can be a fifth from the others'.", "check_against_measurements": {"summary": "Against measurements on chalcogenide films and glasses, this method's mean error, and its root-mean-square error in a change, were: density 3% low and 4% (32 cases, and 1 with no value); Young's modulus 14% low and 20% (32 cases); index 7% high and 11% (18 cases); dielectric constant κ 4% high and 24% (8 cases, and 2 with no value); Tauc gap 22% low and 29% (27 cases). Over amorphous materials of all sorts, they were 1% high and 2% for 50 bond lengths, and 1% high and 13% for 53 coordination numbers. Between like materials the Tauc gap did no better than predicting no change. There were too few cases to judge dielectric constant κ. No formation energy or thermal conductivity was compared.", "properties": {"density": {"bar": "met", "least_change_taken_as_resolved": "10%"}, "Young's modulus": {"bar": "missed, with an error in a change of 20%, against a bar of 13% and 44% for predicting no change", "least_change_taken_as_resolved": "22%"}, "refractive index": {"bar": "missed, with an error in a change of 11%, against a bar of 3.5% and 22% for predicting no change", "least_change_taken_as_resolved": "13%"}, "mean bond length": {"bar": "missed, with an error in a change of 2.7% among films, against a bar of 2% and 22% for predicting no change", "least_change_taken_as_resolved": "4%"}, "mean coordination number": {"bar": "missed, with an error in a change of 13% (15% among films), against a bar of 10% and 69% for predicting no change", "least_change_taken_as_resolved": "17%"}}, "failed": {"Tauc gap, between like materials": "an error in a change of 29%, against a bar of 9% and 24% for predicting no change"}}, "atoms_in_the_cell": {"Ge": 30, "S": 29, "Sb": 28, "Se": 16}, "density_g_per_cm3": 4.624, "youngs_modulus_gpa": 28.033, "mean_coordination": 2.835, "mean_bond_length_angstrom": 2.521, "formation_energy_ev_per_atom": -0.1, "bulk_modulus_gpa": 20.752, "shear_modulus_gpa": 10.994, "failures": [], "structure_from_the_learned_potential": {"cubic_cell_side_angstrom": 14.006, "positions_angstrom": {"Ge": [[7.232, 13.478, 1.562], [9.644, 9.285, 12.989], [0.819, 13.391, 12.133], [1.788, 10.001, 9.715], [0.43, 7.54, 0.298], [12.717, 3.46, 7.663], [5.368, 11.253, 3.262], [11.903, 9.921, 2.391], [6.981, 5.504, 1.828], [3.734, 9.138, 0.802], [7.815, 1.337, 0.056], [8.155, 1.9, 10.629], [7.739, 7.578, 6.712], [11.958, 12.103, 4.972], [13.253, 12.701, 8.429], [3.802, 5.928, 12.873], [4.538, 2.434, 10.646], [13.577, 7.092, 3.855], [6.946, 7.894, 1.196], [13.73, 6.891, 9.341], [5.244, 2.139, 2.776], [5.643, 9.41, 8.759], [13.345, 4.933, 11.821], [10.845, 13.338, 1.857], [2.95, 2.134, 3.605], [10.789, 4.838, 2.828], [5.592, 2.418, 0.369], [13.789, 10.796, 13.142], [10.619, 0.386, 7.464], [6.287, 4.099, 3.759]], "S": [[8.627, 11.356, 13.164], [12.516, 10.582, 8.018], [0.932, 7.502, 7.582], [7.646, 0.277, 12.081], [12.227, 8.241, 10.348], [1.092, 6.106, 10.908], [3.116, 10.763, 3.48], [12.062, 8.195, 5.276], [9.082, 8.399, 1.099], [10.641, 2.736, 7.59], [10.477, 1.145, 3.14], [12.215, 5.313, 8.813], [5.654, 4.694, 0.06], [11.294, 13.908, 13.741], [11.603, 13.839, 9.471], [1.946, 0.495, 2.443], [1.18, 9.139, 12.758], [0.326, 2.353, 8.79], [2.413, 10.944, 7.621], [4.888, 5.048, 5.229], [13.172, 11.901, 11.346], [4.609, 0.902, 9.034], [12.032, 6.578, 2.181], [6.565, 3.463, 10.924], [2.807, 6.887, 0.778], [0.93, 12.339, 0.206], [11.757, 10.31, 0.088], [12.705, 12.358, 2.784], [6.525, 0.46, 3.478]], "Sb": [[2.426, 1.798, 6.159], [9.224, 5.631, 11.606], [12.235, 2.663, 2.24], [8.918, 11.612, 2.42], [1.478, 5.195, 6.673], [3.517, 4.409, 9.066], [10.492, 3.08, 11.062], [11.68, 6.949, 12.411], [13.527, 10.071, 5.831], [4.936, 2.726, 7.202], [6.985, 12.626, 9.528], [9.338, 12.766, 5.091], [2.196, 3.493, 12.646], [10.392, 2.203, 13.912], [8.595, 10.431, 6.611], [9.574, 6.875, 8.98], [7.848, 8.872, 10.24], [4.987, 12.363, 0.69], [9.753, 5.218, 5.246], [6.314, 10.987, 12.491], [13.807, 2.375, 11.211], [1.818, 12.699, 4.18], [3.801, 1.092, 12.915], [9.424, 11.074, 9.299], [5.834, 6.07, 9.43], [2.722, 6.084, 4.191], [1.99, 13.137, 8.538], [5.928, 11.448, 7.072]], "Se": [[1.955, 4.111, 2.71], [3.749, 13.616, 5.643], [5.716, 8.359, 13.2], [2.697, 12.177, 10.87], [13.399, 4.037, 5.47], [3.958, 8.9, 10.338], [9.114, 4.742, 1.061], [8.032, 0.828, 8.49], [0.28, 9.109, 2.441], [8.189, 7.064, 4.362], [8.169, 3.194, 4.848], [5.229, 7.594, 7.229], [13.05, 13.908, 6.191], [7.787, 5.134, 7.935], [5.396, 8.718, 2.833], [0.117, 4.297, 0.025]]}}, "structure_relaxed_by_dft": {"cubic_cell_side_angstrom": 14.085, "positions_angstrom": {"Ge": [[7.353, 13.586, 1.564], [9.699, 9.369, 12.925], [0.609, 13.489, 12.051], [1.763, 9.978, 9.76], [0.509, 7.644, 0.323], [12.781, 3.442, 7.458], [5.512, 11.309, 3.338], [12.039, 9.885, 2.414], [7.038, 5.592, 1.883], [3.806, 9.249, 0.871], [7.916, 1.358, 0.009], [8.025, 1.897, 10.686], [7.782, 7.601, 6.739], [11.984, 12.146, 4.962], [13.338, 12.701, 8.463], [3.821, 5.868, 13.039], [4.339, 2.512, 10.919], [13.676, 7.068, 3.947], [7.049, 7.974, 1.15], [13.738, 6.885, 9.318], [5.36, 2.137, 2.833], [5.689, 9.564, 8.744], [13.385, 4.94, 11.905], [10.973, 13.429, 1.89], [3.052, 2.145, 3.652], [10.86, 4.876, 2.912], [5.681, 2.439, 0.426], [13.909, 10.851, 13.202], [10.755, 0.346, 7.481], [6.38, 4.138, 3.793]], "S": [[8.737, 11.453, 13.185], [12.552, 10.587, 8.05], [1.059, 7.74, 7.785], [7.628, 0.239, 12.137], [12.225, 8.219, 10.354], [1.004, 6.118, 10.922], [3.243, 10.807, 3.551], [12.107, 8.184, 5.344], [9.186, 8.411, 0.952], [10.695, 2.703, 7.492], [10.53, 1.158, 3.194], [12.262, 5.393, 8.503], [5.741, 4.719, 0.093], [11.351, 14.0, 13.846], [11.766, 13.945, 9.519], [1.932, 0.51, 2.574], [1.362, 9.282, 12.942], [0.247, 2.42, 8.744], [2.398, 10.916, 7.664], [5.006, 5.063, 5.326], [13.144, 11.84, 11.383], [4.403, 1.014, 9.248], [12.124, 6.584, 2.221], [6.437, 3.476, 10.943], [2.86, 6.963, 0.82], [0.811, 12.557, 0.108], [12.001, 10.07, 0.068], [12.82, 12.409, 2.8], [6.638, 0.429, 3.52]], "Sb": [[2.473, 1.814, 6.189], [9.259, 5.549, 11.718], [12.432, 2.683, 2.802], [9.031, 11.704, 2.456], [1.558, 5.505, 6.726], [3.283, 4.559, 8.887], [10.451, 2.968, 11.154], [11.68, 6.927, 12.446], [13.547, 10.081, 5.856], [4.91, 2.715, 7.396], [6.941, 12.731, 9.43], [9.359, 12.899, 5.108], [2.208, 3.528, 12.698], [10.482, 2.251, 14.031], [8.781, 10.455, 6.554], [9.5, 6.838, 9.123], [7.885, 8.997, 10.295], [5.104, 12.397, 0.781], [9.808, 5.313, 5.324], [6.396, 11.11, 12.588], [13.569, 2.381, 11.115], [1.887, 12.718, 4.25], [3.754, 1.146, 13.231], [9.426, 11.206, 9.296], [5.555, 6.246, 9.38], [3.005, 6.126, 4.258], [1.992, 13.135, 8.556], [6.098, 11.519, 6.941]], "Se": [[2.188, 4.175, 2.715], [3.776, 13.676, 5.753], [5.787, 8.497, 13.256], [2.592, 12.264, 10.938], [13.542, 3.642, 5.185], [4.024, 9.021, 10.366], [9.175, 4.722, 1.164], [8.055, 0.845, 8.522], [0.339, 9.127, 2.555], [8.279, 7.145, 4.359], [8.208, 3.267, 4.999], [5.216, 7.758, 7.185], [13.14, 13.897, 6.215], [7.645, 5.216, 8.051], [5.531, 8.789, 2.838], [0.089, 4.293, 0.009]]}}, "run_times": ["melt and quench on a learned NEP in LAMMPS, and an anneal on PET-MAD-S 1.6, 6 runs (97 to 103 atoms): 868 to 1,138 s each on 4 vCPUs (AMD EPYC, Intel Xeon).", "r²SCAN+rVV10 relaxation in VASP, 6 runs (97 to 103 atoms): 619 to 1,258 s each on 16 vCPUs (AMD EPYC, Intel Xeon).", "r²SCAN response to a field in VASP, 4 runs (97 to 103 atoms): 1,837 to 5,223 s each on 16 vCPUs (AMD EPYC, Intel Xeon).", "r²SCAN+rVV10 force constants in VASP, 4 runs (97 to 103 atoms): 433 to 764 s each on 16 vCPUs (AMD EPYC, Intel Xeon).", "r²SCAN+rVV10 elastic constants in VASP, 6 runs (97 to 103 atoms): 693 to 2,705 s each on 16 vCPUs (AMD EPYC, Intel Xeon).", "HSE06 levels in VASP, 4 runs (97 to 103 atoms): 154 to 280 s each on 16 vCPUs (AMD EPYC, Intel Xeon).", "r²SCAN optical spectrum in VASP, 4 runs (97 to 103 atoms): 462 to 728 s each on 16 vCPUs (AMD EPYC, Intel Xeon)."]}